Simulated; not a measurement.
{"material": "K(110) on LaScO₃(100) (orthorhombic perovskite structure)", "family": "metal films on oxides and halides", "design": {"metal": "K(110)", "substrate": "LaScO3(100)"}, "interface": "K(110) on LaScO₃(100) (orthorhombic perovskite structure)", "metal_structure": "bcc", "model": "A clean film on a clean face, at 0 K. It is strained to a common cell with at least six of its atoms to a layer, and never to a smaller one or a multiple of that, even where the two lattices match, so it usually meets the face at many different sites. The work of adhesion is the work to part them, or twice the metal's surface energy if that is less. The contact angle follows from it by the Young–Dupré equation.", "method": "r²SCAN+rVV10 with PAW at 450 eV, in the DFT code. The learned potential PET-MAD searched for the face's reconstruction and the film's placing, and DFT relaxed the lowest that it found, with the ceramic's lower half held and the film's outer layers rigid. There is no dipole correction. Each material's crystal and surface energy, and an insulator's band edges, were calculated once beforehand, and aren't among this design's timed runs.", "check_against_measurements": {"summary": "The work of adhesion was compared with published wetting, mostly read at second hand (Harding 1970, Ogino 1973, Li 1992, Gladkikh 2015, and others). Nearly all is of liquid drops, whose works were divided by 0.78, the median ratio of the liquids' measured tensions to the calculated surface energies. On 46 pairs, changes were 0.73 J/m² off, against 0.84 for predicting none, but changes of substrate alone were no better than predicting none, and Fe, Co and Ni on silica came out about 1 J/m² too low. So the least change is supported only for a change of metal. A single contact angle, fitted to all pairs, does better, at 0.60. Pairs that reacted in the laboratory were left out, though some are allowed here, such as Ti on MgO. The angle was not scored, and the height and the barrier are unchecked. Three pairs that were found later, on Y₂O₃ and BaTiO₃, were missed by 0.4 to 0.6 J/m², and leave those figures nearly as they are. Only 16 of the listed crystals were compared, so the rest are unchecked, as are films of Sb, Bi and compounds.", "properties": {"work of adhesion": {"bar": "missed, with an error in a change of 0.73 J/m² where at most 0.45 was allowed, and 73% of signs right where 80% were needed", "least_change_taken_as_resolved": "0.8 J/m²"}}, "failed": {"a work of adhesion's change between two substrates": "an error in a change of 0.68 J/m², against a bar of 0.45 and 0.60 for predicting no change"}}, "warnings": ["To fit the cell, the film is strained by over 7% in one direction, far more than a thick film would hold. The work to part is that strained film's, while the metal's surface energy, which sets the contact angle and caps the work of adhesion, is the unstrained one."], "work_of_adhesion_J_per_m2": 0.26, "work_to_part_J_per_m2": 0.48, "work_to_part_before_sides_relax_J_per_m2": 0.59, "work_to_part_by_PET_MAD_J_per_m2": 0.41, "given_back_as_sides_relax_J_per_m2": {"film": 0.03, "ceramic": 0.08}, "contact_angle_degrees": 0, "metal_surface_energy_J_per_m2": 0.13, "ceramic_surface_energy_mean_of_both_faces_J_per_m2": 1.45, "first_layer_above_highest_ceramic_atom_angstrom": 2.5, "first_layer_to_nearest_ceramic_atom": {"K–O": {"least_angstrom": 2.61, "mean_angstrom": 3.05, "film_atoms": 7, "film_atoms_near_the_least": 5, "near_means_within_angstrom": 0.35}, "K–La": {"least_angstrom": 3.56, "mean_angstrom": 4.04, "film_atoms": 7, "film_atoms_near_the_least": 2, "near_means_within_angstrom": 0.35}, "K–Sc": {"least_angstrom": 3.59, "mean_angstrom": 4.07, "film_atoms": 7, "film_atoms_near_the_least": 3, "near_means_within_angstrom": 0.35}}, "in_the_top_angstrom_of_a_cell_of_the_bare_face": "4 O, 1 La and 2 Sc", "area_angstrom2": 137.2, "film_principal_strains": [0.0877, -0.0936], "angle_as_laid_between_film_shortest_in_plane_bond_and_face_shortest_repeat_degrees": 46.9, "k_mesh": [5, 1, 1], "electron_barrier_with_HSE06_edges_eV": 1.42, "ceramic_HSE06_gap_on_its_mesh_eV": 5.86, "barrier_range_over_the_middle_atoms_eV": 0.17, "barrier_definition": "The bulk's HSE06 conduction edge, lined up on the electrostatic potential at the slab's middle atoms, less the slab's r²SCAN+rVV10 Fermi level. The range is the span of those atoms' line-ups. That span is between single sites of a thin, relaxed slab, and isn't the mean's error. In 173 test designs the innermost atoms alone moved the mean by at most about 0.25 eV.", "bulk_HSE06_and_r2SCAN_edges_seconds_on_16_CPUs": 309, "crystals": ["LaScO₃ is indexed in Pnma, with a = 5.776 Å, b = 8.071 Å, c = 5.665 Å, as DFT relaxed it. It started from the Crystallography Open Database's entry 1532823, which PET-MAD relaxed first."], "structure_relaxed_by_PET_MAD": {"cell_angstrom": [[0.0, 5.665, 0.0], [-24.214, 0.0, 0.0], [0.0, 0.0, 35.223]], "elements": ["O", "O", "O", "O", "O", "O", "La", "La", "La", "O", "O", "O", "Sc", "Sc", "Sc", "Sc", "Sc", "Sc", "O", "O", "O", "La", "La", "La", "O", "O", "O", "O", "O", "O", "O", "O", "O", "O", "O", "O", "La", "La", "La", "O", "O", "O", "Sc", "Sc", "Sc", "Sc", "Sc", "Sc", "O", "O", "O", "La", "La", "La", "O", "O", "O", "O", "O", "O", "O", "O", "O", "O", "O", "O", "La", "La", "La", "O", "O", "O", "Sc", "Sc", "Sc", "Sc", "Sc", "Sc", "O", "O", "O", "La", "La", "La", "O", "O", "O", "O", "O", "O", "O", "O", "O", "O", "O", "O", "La", "La", "La", "O", "O", "O", "Sc", "Sc", "Sc", "Sc", "Sc", "Sc", "O", "O", "O", "La", "La", "La", "O", "O", "O", "O", "O", "O", "K", "K", "K", "K", "K", "K", "K", "K", "K", "K", "K", "K", "K", "K", "K", "K", "K", "K", "K", "K", "K", "K", "K", "K", "K", "K", "K", "K"], "positions_angstrom": [[-4.155, 0.891, 5.501], [-12.227, 0.891, 5.501], [-20.298, 0.891, 5.501], [-7.952, 0.891, 5.5], [-16.024, 0.891, 5.5], [-24.095, 0.891, 5.5], [-2.018, 0.109, 6.211], [-10.09, 0.109, 6.211], [-18.161, 0.109, 6.211], [-6.054, 3.338, 6.114], [-14.126, 3.338, 6.114], [-22.197, 3.338, 6.114], [-24.113, 2.668, 6.434], [-7.97, 2.668, 6.434], [-16.042, 2.668, 6.434], [-4.138, 2.668, 6.433], [-12.209, 2.668, 6.433], [-20.281, 2.668, 6.433], [-2.018, 2.457, 6.499], [-10.09, 2.457, 6.499], [-18.161, 2.457, 6.499], [-6.055, 5.635, 6.536], [-14.126, 5.635, 6.536], [-22.197, 5.635, 6.536], [-3.653, 4.466, 7.526], [-11.725, 4.466, 7.526], [-19.796, 4.466, 7.526], [-0.382, 4.466, 7.526], [-8.454, 4.466, 7.526], [-16.525, 4.466, 7.526], [-4.447, 1.719, 8.154], [-12.518, 1.719, 8.154], [-20.59, 1.719, 8.154], [-7.659, 1.718, 8.153], [-15.73, 1.718, 8.153], [-23.802, 1.718, 8.153], [-2.019, 2.933, 8.971], [-10.09, 2.933, 8.971], [-18.162, 2.933, 8.971], [-6.054, 5.099, 9.076], [-14.125, 5.099, 9.076], [-22.196, 5.099, 9.076], [-24.192, 5.636, 9.234], [-8.049, 5.636, 9.234], [-16.12, 5.636, 9.234], [-4.059, 5.636, 9.233], [-12.13, 5.636, 9.233], [-20.202, 5.636, 9.233], [-2.018, 0.529, 9.326], [-10.09, 0.529, 9.326], [-18.161, 0.529, 9.326], [-6.054, 2.774, 9.602], [-14.125, 2.774, 9.602], [-22.197, 2.774, 9.602], [-3.618, 3.99, 10.446], [-11.69, 3.99, 10.446], [-19.761, 3.99, 10.446], [-0.418, 3.99, 10.446], [-8.489, 3.99, 10.446], [-16.56, 3.99, 10.446], [-4.438, 1.15, 11.022], [-12.514, 1.157, 11.007], [-20.574, 1.153, 11.014], [-7.678, 1.145, 11.028], [-15.746, 1.156, 11.01], [-23.822, 1.153, 11.012], [-2.021, 5.615, 11.782], [-10.071, 5.62, 11.787], [-18.156, 5.618, 11.789], [-6.055, 3.366, 12.147], [-14.128, 3.346, 12.216], [-22.2, 3.356, 12.157], [-0.039, 2.826, 12.166], [-8.095, 2.826, 12.179], [-16.194, 2.818, 12.172], [-4.01, 2.828, 12.168], [-12.063, 2.822, 12.149], [-20.147, 2.826, 12.166], [-2.026, 2.27, 12.379], [-10.083, 2.275, 12.377], [-18.168, 2.271, 12.383], [-6.056, 0.112, 12.443], [-14.139, 0.116, 12.417], [-22.204, 0.106, 12.403], [-3.59, 4.55, 13.32], [-11.645, 4.536, 13.317], [-19.727, 4.559, 13.303], [-0.457, 4.548, 13.313], [-8.526, 4.546, 13.343], [-16.598, 4.525, 13.351], [-4.382, 1.684, 13.958], [-12.425, 1.679, 13.925], [-20.519, 1.698, 13.952], [-7.703, 1.671, 13.951], [-15.817, 1.643, 13.928], [-23.884, 1.685, 13.943], [-2.015, 2.804, 14.816], [-10.106, 2.847, 14.817], [-18.17, 2.827, 14.849], [-6.051, 5.272, 14.927], [-14.12, 5.31, 14.878], [-22.201, 5.284, 14.848], [-0.103, 5.548, 14.991], [-8.185, 5.547, 15.037], [-16.255, 5.526, 15.036], [-3.92, 5.543, 15.003], [-11.986, 5.557, 14.973], [-20.078, 5.559, 14.967], [-2.011, 0.532, 15.474], [-10.094, 0.58, 15.427], [-18.165, 0.544, 15.458], [-6.047, 2.956, 15.179], [-14.118, 2.986, 15.021], [-22.203, 2.99, 15.13], [-3.847, 3.823, 16.07], [-11.971, 3.828, 16.054], [-20.047, 3.82, 16.031], [-0.177, 3.8, 16.032], [-8.226, 3.774, 16.07], [-16.267, 3.732, 16.06], [-9.164, 2.792, 18.414], [-5.96, 5.444, 18.575], [-1.934, 4.494, 17.976], [-16.203, 2.44, 18.529], [-12.62, 5.002, 18.522], [-23.002, 1.662, 19.199], [-19.51, 4.7, 18.47], [-9.416, 5.641, 22.206], [-6.063, 3.125, 22.347], [-2.471, 1.166, 21.92], [-16.13, 5.036, 22.203], [-12.773, 2.458, 22.159], [-23.14, 4.353, 22.526], [-19.533, 1.866, 22.232], [-9.349, 2.927, 25.974], [-5.89, 6.164, 25.974], [-2.431, 3.737, 25.974], [-16.267, 2.118, 25.974], [-12.808, 5.355, 25.974], [-23.186, 1.309, 25.974], [-19.727, 4.546, 25.974], [-9.349, 5.76, 29.723], [-5.89, 3.332, 29.723], [-2.431, 0.904, 29.723], [-16.267, 4.95, 29.723], [-12.808, 2.523, 29.723], [-23.186, 4.141, 29.723], [-19.727, 1.714, 29.723]]}, "structure_relaxed_by_DFT": {"cell_angstrom": [[0.0, 5.665, 0.0], [-24.214, 0.0, 0.0], [0.0, 0.0, 35.223]], "elements": ["O", "O", "O", "O", "O", "O", "La", "La", "La", "O", "O", "O", "Sc", "Sc", "Sc", "Sc", "Sc", "Sc", "O", "O", "O", "La", "La", "La", "O", "O", "O", "O", "O", "O", "O", "O", "O", "O", "O", "O", "La", "La", "La", "O", "O", "O", "Sc", "Sc", "Sc", "Sc", "Sc", "Sc", "O", "O", "O", "La", "La", "La", "O", "O", "O", "O", "O", "O", "O", "O", "O", "O", "O", "O", "La", "La", "La", "O", "O", "O", "Sc", "Sc", "Sc", "Sc", "Sc", "Sc", "O", "O", "O", "La", "La", "La", "O", "O", "O", "O", "O", "O", "O", "O", "O", "O", "O", "O", "La", "La", "La", "O", "O", "O", "Sc", "Sc", "Sc", "Sc", "Sc", "Sc", "O", "O", "O", "La", "La", "La", "O", "O", "O", "O", "O", "O", "K", "K", "K", "K", "K", "K", "K", "K", "K", "K", "K", "K", "K", "K", "K", "K", "K", "K", "K", "K", "K", "K", "K", "K", "K", "K", "K", "K"], "positions_angstrom": [[-4.155, 0.891, 5.501], [-12.227, 0.891, 5.501], [-20.298, 0.891, 5.501], [-7.952, 0.891, 5.5], [-16.024, 0.891, 5.5], [-24.095, 0.891, 5.5], [-2.018, 0.109, 6.211], [-10.09, 0.109, 6.211], [-18.161, 0.109, 6.211], [-6.054, 3.338, 6.114], [-14.126, 3.338, 6.114], [-22.197, 3.338, 6.114], [-24.113, 2.668, 6.434], [-7.97, 2.668, 6.434], [-16.042, 2.668, 6.434], [-4.138, 2.668, 6.433], [-12.209, 2.668, 6.433], [-20.281, 2.668, 6.433], [-2.018, 2.457, 6.499], [-10.09, 2.457, 6.499], [-18.161, 2.457, 6.499], [-6.055, 5.635, 6.536], [-14.126, 5.635, 6.536], [-22.197, 5.635, 6.536], [-3.653, 4.466, 7.526], [-11.725, 4.466, 7.526], [-19.796, 4.466, 7.526], [-0.382, 4.466, 7.526], [-8.454, 4.466, 7.526], [-16.525, 4.466, 7.526], [-4.447, 1.719, 8.154], [-12.518, 1.719, 8.154], [-20.59, 1.719, 8.154], [-7.659, 1.718, 8.153], [-15.73, 1.718, 8.153], [-23.802, 1.718, 8.153], [-2.019, 2.933, 8.971], [-10.09, 2.933, 8.971], [-18.162, 2.933, 8.971], [-6.054, 5.099, 9.076], [-14.125, 5.099, 9.076], [-22.196, 5.099, 9.076], [-24.192, 5.636, 9.234], [-8.049, 5.636, 9.234], [-16.12, 5.636, 9.234], [-4.059, 5.636, 9.233], [-12.13, 5.636, 9.233], [-20.202, 5.636, 9.233], [-2.018, 0.529, 9.326], [-10.09, 0.529, 9.326], [-18.161, 0.529, 9.326], [-6.054, 2.774, 9.602], [-14.125, 2.774, 9.602], [-22.197, 2.774, 9.602], [-3.618, 3.99, 10.446], [-11.69, 3.99, 10.446], [-19.761, 3.99, 10.446], [-0.418, 3.99, 10.446], [-8.489, 3.99, 10.446], [-16.56, 3.99, 10.446], [-4.436, 1.146, 10.988], [-12.508, 1.151, 10.979], [-20.574, 1.152, 10.982], [-7.679, 1.146, 10.99], [-15.753, 1.15, 10.981], [-23.825, 1.152, 10.98], [-2.02, 5.606, 11.809], [-10.072, 5.612, 11.826], [-18.154, 5.606, 11.825], [-6.051, 3.369, 12.015], [-14.126, 3.356, 12.056], [-22.202, 3.36, 12.032], [-0.016, 2.813, 12.186], [-8.076, 2.815, 12.195], [-16.166, 2.805, 12.194], [-4.026, 2.813, 12.181], [-12.084, 2.811, 12.167], [-20.168, 2.812, 12.187], [-2.022, 2.271, 12.336], [-10.082, 2.278, 12.338], [-18.167, 2.271, 12.354], [-6.063, 0.085, 12.454], [-14.14, 0.084, 12.437], [-22.205, 0.082, 12.424], [-3.616, 4.551, 13.278], [-11.674, 4.54, 13.28], [-19.758, 4.56, 13.268], [-0.432, 4.552, 13.275], [-8.481, 4.552, 13.299], [-16.566, 4.53, 13.309], [-4.418, 1.677, 13.932], [-12.478, 1.673, 13.906], [-20.594, 1.681, 13.923], [-7.654, 1.665, 13.92], [-15.742, 1.635, 13.903], [-23.844, 1.675, 13.925], [-2.018, 2.795, 14.805], [-10.098, 2.845, 14.813], [-18.173, 2.825, 14.843], [-6.046, 5.206, 14.872], [-14.12, 5.215, 14.829], [-22.208, 5.197, 14.799], [-0.078, 5.528, 15.001], [-8.148, 5.538, 15.046], [-16.22, 5.509, 15.046], [-3.946, 5.528, 14.996], [-12.01, 5.546, 14.979], [-20.108, 5.548, 14.976], [-2.015, 0.512, 15.351], [-10.083, 0.553, 15.263], [-18.162, 0.524, 15.295], [-6.038, 2.905, 15.308], [-14.101, 2.909, 15.206], [-22.21, 2.925, 15.294], [-3.827, 3.817, 16.029], [-11.927, 3.832, 16.027], [-20.015, 3.815, 15.993], [-0.217, 3.786, 15.997], [-8.247, 3.768, 16.02], [-16.304, 3.726, 16.022], [-9.051, 2.982, 18.402], [-5.783, 5.518, 18.682], [-1.974, 4.464, 17.946], [-16.274, 2.574, 18.483], [-12.628, 4.921, 18.458], [-23.11, 1.604, 19.315], [-19.676, 4.621, 18.455], [-9.346, 5.741, 22.238], [-5.938, 3.188, 22.352], [-2.462, 0.977, 22.172], [-16.192, 5.068, 22.271], [-12.788, 2.44, 22.21], [-23.157, 4.277, 22.619], [-19.61, 1.82, 22.296], [-9.343, 2.947, 25.977], [-5.884, 6.184, 25.977], [-2.424, 3.756, 25.977], [-16.261, 2.138, 25.977], [-12.802, 5.375, 25.977], [-23.179, 1.329, 25.977], [-19.72, 4.566, 25.977], [-9.343, 5.779, 29.726], [-5.884, 3.352, 29.726], [-2.424, 0.924, 29.726], [-16.261, 4.97, 29.726], [-12.802, 2.543, 29.726], [-23.179, 4.161, 29.726], [-19.72, 1.733, 29.726]]}, "work_of_adhesion_is_capped": "The calculated work to part is larger than the metal's own work of cohesion, so the work of adhesion is the latter. The work to part is the interface's, and a margin of under about 0.1 J/m² doesn't settle which would break first.", "run_times": ["search of a film's placings with PET-MAD (148 atoms): 187 s on 16 vCPUs (AMD EPYC).", "r²SCAN+rVV10 relaxation of a slab, 5 runs (28 to 148 atoms): 19 to 572 s each on 16 vCPUs (AMD EPYC, Intel Xeon).", "r²SCAN+rVV10 levels of a slab (148 atoms): 177 s on 16 vCPUs (AMD EPYC)."]}